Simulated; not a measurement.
{"formula": "Ni2NbSb", "space_group": "P6_3/mmc", "property": "plasma frequency and Fermi velocity", "method": {"name": "r²SCAN", "program": "The DFT code and BoltzTraP2 26.3.1", "known_error": "In our tests on 28 metals, its plasma frequencies missed the measured ones by 13% in the median and were mostly too high, most of all in the magnets Fe and FeSn, at 1.7 and 2.6 times the measured."}, "notes": ["BoltzTraP2 interpolated the bands from 864 irreducible k-points. The sums over the Fermi surface are at 300 K, without spin–orbit coupling. The plasma frequency is Drude's, unscreened. All electrons are taken to have one mean free path λ, which isn't calculated. Correlations that make electrons heavier are left out."], "structure": {"cell": {"a": 4.142, "c": 8.021}, "sites": [["Ni", "4f", "1/3", "2/3", 0.5997], ["Nb", "2c", "1/3", "2/3", 0.25], ["Sb", "2a", 0, 0, 0]], "relaxed_in": "r²SCAN", "starting_structure": "a calculated one from the Alexandria database"}, "values": {"plasma_frequency_eV": 1.84, "rms_fermi_velocity_1e5_m_per_s": 2.85, "resistivity_times_mean_free_path_1e-16_ohm_m2": 44.2, "lowest_plasma_frequency_eV": 1.56, "highest_plasma_frequency_eV": 1.96, "resistivity_times_mean_free_path_along_best_axis_1e-16_ohm_m2": 39.6, "resistivity_times_mean_free_path_along_worst_axis_1e-16_ohm_m2": 57.9}, "ground_state": {"method": "r²SCAN", "program": "dft", "energy_above_hull_meV_per_atom": 86, "magnetic_order": "none"}, "notes_on_the_results": {"notes": ["The plasma frequency is 1.96 eV in the ab plane and 1.56 along c, with a root mean square of 1.84. On their own k-mesh, these sums have 0.24 states per eV and atom at the Fermi level.", "The resistivity times λ is 39.6 × 10⁻¹⁶ Ω m² in the ab plane and 57.9 along c, with a harmonic mean of 44.2."]}, "run_times": {"this_property": ["r²SCAN single point with band energies, 2 runs (8 atoms, 500 k-points): 6 s (bands at 64 k-points) and 9 s (bands at 150 k-points) on 4 vCPUs (AMD EPYC).", "r²SCAN single point with band energies, 5 runs (8 atoms, 500 k-points): from 5 s (bands at 364 k-points) to 25 s (bands at 320 k-points) on 16 vCPUs, summing to 66 s.", "BoltzTraP2, band interpolation and Boltzmann transport, 4 runs (8 atoms, 6 bands): from 3 s (64 irreducible k-points) to 8 s (864 irreducible k-points) on 4 vCPUs (AMD EPYC), summing to 20 s.", "Together these used 20 vCPU-minutes."]}}